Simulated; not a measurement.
{"formula": "YCuTeS", "space_group": "P2_1/c", "property": "self-trapping of a carrier as a small polaron", "of": {"carrier": "electron"}, "method": {"name": "r²SCAN supercell at one k-point, searched from several distortions in PBEsol, with the carrier's self-interaction avoided by taking its energy from an orbital of the distorted, neutral cell and its forces from a run with a twentieth of it", "program": "VASP 6.6.1, with our DFT code for the permittivities", "known_error": "In 34 cases in oxides and halides, of which only three were free holes, it agreed with measurement on whether a carrier traps itself."}, "notes": ["A starting distortion around a single atom was calculated for Y and Cu, and for no other element.", "The values leave out spin–orbit coupling.", "The remaining notes are on the crystal's structure and ground state.", "r²SCAN puts Cu's and Ag's filled d levels too high, so such a compound's gap is typically 0.6 to 1.1 eV too narrow, and can close.", "With spin–orbit coupling a gap in r²SCAN is usually too narrow, so it needn't be nearer the real one than the gap without."], "structure": {"cell": {"a": 6.309, "b": 7.42, "c": 7.441, "beta": 92.73}, "sites": [["Y", "4e", 0.1377, 0.0227, 0.2699], ["Cu", "4e", 0.4229, 0.6543, 0.4637], ["Te", "4e", 0.3791, 0.1115, 0.7242], ["S", "4e", 0.0774, 0.7322, 0.4993]], "relaxed_in": "r²SCAN", "starting_structure": "a guess, made by putting other elements into another crystal's structure, and relaxing or resizing it with learned potentials"}, "values": {"trapping_energy_eV": 0.0}, "ground_state": {"method": "r²SCAN", "program": "our DFT code", "energy_above_hull_meV_per_atom": 35, "magnetic_order": "none"}, "notes_on_the_results": {"notes": ["The supercell has 48 atoms, and its images lie 9.7 Å apart. In that cell, at one mean-value k-point, away from Γ, VASP relaxed three starting distortions with PBEsol, in which none bound the electron, and then the likeliest of them with r²SCAN. In r²SCAN, at that k-point, the undistorted cell's lowest empty orbital is 72% on Y, 14% on Cu, 8% on Te and 6% on S, counting only what lies within spheres about the atoms, which would miss much of it if it is s-like.", "No self-trapped electron was found. From the likeliest starting structure it spread too far to count as localised in both functionals, even when the forces that it exerts on the atoms were artificially increased. So the trapping energy is given as 0. A large polaron, wider than the cell, isn't ruled out."]}, "run_times": {"this_property": ["Our DFT code, r²SCAN single point (16 atoms, 36 k-points): 15 s on 4 vCPUs (Intel Xeon).", "Our DFT code, r²SCAN DFPT Γ-point phonons, permittivity and Born charges with their ground state (16 atoms, 108 k-points, 441-point k-mesh for the density and further k-points of its own for the field's response): 6.4 min on 16 vCPUs (AMD EPYC)."]}}